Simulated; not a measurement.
{"formula": "Sc2Ni2Zn", "space_group": "P4/mbm", "property": "plasma frequency and Fermi velocity", "method": {"name": "r²SCAN", "program": "The DFT code and BoltzTraP2 26.3.1", "known_error": "In our tests on 28 metals, its plasma frequencies missed the measured ones by 13% in the median and were mostly too high, most of all in the magnets Fe and FeSn, at 1.7 and 2.6 times the measured."}, "notes": ["BoltzTraP2 interpolated the bands from 2090 irreducible k-points. The sums over the Fermi surface are at 300 K, without spin–orbit coupling. The plasma frequency is Drude's, unscreened. All electrons are taken to have one mean free path λ, which isn't calculated. Correlations that make electrons heavier are left out."], "structure": {"cell": {"a": 6.791, "c": 3.423}, "sites": [["Sc", "4g", 0.1757, 0.6757, 0], ["Ni", "4h", 0.3745, 0.8745, 0.5], ["Zn", "2b", 0, 0, 0.5]], "relaxed_in": "r²SCAN", "starting_structure": "a calculated one from the Alexandria database"}, "values": {"plasma_frequency_eV": 4.06, "rms_fermi_velocity_1e5_m_per_s": 3.59, "resistivity_times_mean_free_path_1e-16_ohm_m2": 12.0, "lowest_plasma_frequency_eV": 3.69, "highest_plasma_frequency_eV": 4.23, "resistivity_times_mean_free_path_along_best_axis_1e-16_ohm_m2": 11.9, "resistivity_times_mean_free_path_along_worst_axis_1e-16_ohm_m2": 12.0}, "ground_state": {"method": "r²SCAN", "program": "dft", "energy_above_hull_meV_per_atom": 67, "magnetic_order": "none"}, "notes_on_the_results": {"notes": ["The plasma frequency is 4.23 eV in the ab plane and 3.69 along c, with a root mean square of 4.06. On their own k-mesh, these sums have 0.77 states per eV and atom at the Fermi level.", "The resistivity times λ is 12.0 × 10⁻¹⁶ Ω m² in the ab plane and 11.9 along c, with a harmonic mean of 12.0.", "The remaining notes are on the crystal's structure and ground state.", "The crystal lies 67 meV per atom above another structure of this formula, one from OQMD in space group Immm."]}, "run_times": {"this_property": ["r²SCAN single point with band energies (10 atoms, 256 k-points, bands at 60 k-points): 31 s on 4 vCPUs (Intel Xeon).", "r²SCAN single point with band energies, 9 runs (10 atoms, 256 k-points): from 7 s (bands at 336 k-points) to 42 s (bands at 1,045 k-points) on 16 vCPUs, summing to 3.7 min.", "BoltzTraP2, band interpolation and Boltzmann transport, 5 runs (10 atoms, 10 bands): from 6 s (140 irreducible k-points) to 36 s (2,090 irreducible k-points) on 4 vCPUs, summing to 66 s.", "Together these used 66 vCPU-minutes."]}}